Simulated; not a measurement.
{"formula": "Li2SrSe2", "space_group": "P-3m1", "property": "band gap", "method": {"name": "HSE06, without phonons or spin–orbit coupling, but for the values that name the coupling", "program": "dft", "known_error": "In our tests on 150 semiconductors to which it gave 1 to 4 eV, HSE06 missed the measured gap by 0.3 eV on average, and was up to about 1 eV too narrow in ionic ones."}, "notes": ["The change that spin–orbit coupling makes to the gap is from HSE06 made self-consistent with it.", "In our tests on 16 gaps under 4 eV, HSE06 with the coupling was 0.2 eV narrower than measured on average, and it can be 1 eV narrower in an ionic crystal."], "values": {"band_gap_eV": 3.83, "gap_type": "indirect", "valence_top_at": "Γ", "conduction_bottom_at": "M", "least_direct_gap_eV": 4.07, "least_direct_gap_at": "Γ", "band_gap_with_spin_orbit_eV": 3.68, "least_direct_gap_with_spin_orbit_eV": 3.93}, "structure": {"cell": {"a": 4.33, "c": 7.149}, "sites": [["Li", "2d", "1/3", "2/3", 0.3797], ["Sr", "1a", 0, 0, 0], ["Se", "2d", "1/3", "2/3", 0.7407]], "relaxed_in": "r²SCAN", "starting_structure": "a calculated one, made by putting other elements into a structure from the Materials Project or the Crystallography Open Database and relaxing it with the learned potential PET-OMat"}, "ground_state": {"method": "r²SCAN", "program": "dft", "energy_above_hull_meV_per_atom": 12, "band_gap_eV": 3.41, "magnetic_order": "none"}, "run_times": {"this_property": ["HSE06 single point with band energies (5 atoms, 75 k-points, bands at 4 k-points): 10 s on 16 vCPUs (Intel Xeon).", "r²SCAN+SOC single point with band energies (5 atoms, 75 k-points, with a search for the band edges over many further k-points): 4 s on 16 vCPUs (Intel Xeon).", "HSE06+SOC single point with band energies (5 atoms, 75 k-points, bands at 1 k-point): 46 s on 16 vCPUs (Intel Xeon).", "Together these used 16 vCPU-minutes."]}}